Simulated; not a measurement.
{"series": "Ions by the loss of Me from SnMe₃₋ₙ(NH2)ₙ, in the gas", "what_changes": "the number of Me ligands that NH2 replaces, n", "about": "These values are gathered from the members' own records, and the series may have further members that aren't given here. A pair of members is compared in the methods that have both. The methods disagree on it if two put it in opposite orders, each by more than any stated margin, and it's otherwise too close to tell if one is within that margin. Signs are counted likewise. A percentage is null where the mean size is within the margin. Agreement between methods doesn't show that they're right.", "quantities": [{"quantity": "the threshold at 0 K of dissociative attachment, with the electron on what is lost, in eV", "methods_and_checks": ["A threshold is the least energy that an electron has to bring for the parts at rest, with no barrier or resonance calculated, and a negative one means that the step gives out energy. Single points in PySCF, in a triple-zeta basis with diffuse functions (quadruple zeta for CCSD(T)), on ωB97X-D3(BJ) structures, with a shared spin–orbit shift and, unless the value is vertical, zero-point energy. A member may never have been made. Each ion has the lowest form that any start reached. Other isomers weren't searched for, and may lie lower. Thresholds of attachment aren't checked against measurements."], "members": [{"member": "e⁻ + SnMe3 → SnMe2 + CH3⁻", "ωB97M-V": 1.61, "PBE0-D3(BJ)": 1.76, "r²SCAN-D4": 1.74, "B2GP-PLYP-D3(BJ)": 1.62, "CCSD(T)": 1.58}, {"member": "e⁻ + SnMe2(NH2) → SnMe(NH2) + CH3⁻", "ωB97M-V": 1.18, "PBE0-D3(BJ)": 1.34, "r²SCAN-D4": 1.31, "B2GP-PLYP-D3(BJ)": 1.18, "CCSD(T)": 1.14}, {"member": "e⁻ + SnMe(NH2)2 → Sn(NH2)2 + CH3⁻", "ωB97M-V": 0.8, "PBE0-D3(BJ)": 0.98, "r²SCAN-D4": 0.95, "B2GP-PLYP-D3(BJ)": 0.8, "CCSD(T)": 0.76}], "agreement": {"margin": 0.05, "all methods": {"on_each_member's_sign": {"agree": 3, "disagree": 0}, "on_each_pair's_order": {"agree": 3, "disagree": 0}}, "PBE0-D3(BJ) against ωB97M-V": {"on_each_member's_sign": {"agree": 3, "disagree": 0}, "on_each_pair's_order": {"agree": 3, "disagree": 0}, "mean_difference": 0.163, "mean_absolute_difference_as_percent_of_the_mean_size": 13.6, "mean_absolute_difference_in_changes_between_members_as_percent_of_their_mean_size": 3.7}, "r²SCAN-D4 against ωB97M-V": {"on_each_member's_sign": {"agree": 3, "disagree": 0}, "on_each_pair's_order": {"agree": 3, "disagree": 0}, "mean_difference": 0.137, "mean_absolute_difference_as_percent_of_the_mean_size": 11.4, "mean_absolute_difference_in_changes_between_members_as_percent_of_their_mean_size": 2.5}, "B2GP-PLYP-D3(BJ) against ωB97M-V": {"on_each_member's_sign": {"agree": 3, "disagree": 0}, "on_each_pair's_order": {"agree": 3, "disagree": 0}, "mean_difference": 0.00333, "mean_absolute_difference_as_percent_of_the_mean_size": 0.3, "mean_absolute_difference_in_changes_between_members_as_percent_of_their_mean_size": 1.2}, "CCSD(T) against ωB97M-V": {"on_each_member's_sign": {"agree": 3, "disagree": 0}, "on_each_pair's_order": {"agree": 3, "disagree": 0}, "mean_difference": -0.0367, "mean_absolute_difference_as_percent_of_the_mean_size": 3.1, "mean_absolute_difference_in_changes_between_members_as_percent_of_their_mean_size": 1.2}}}, {"quantity": "the threshold at 0 K of dissociative ionisation, in eV", "methods_and_checks": ["A threshold is the least energy that an electron has to bring for the parts at rest, with no barrier or resonance calculated, and a negative one means that the step gives out energy. Single points in PySCF, in a triple-zeta basis with diffuse functions (quadruple zeta for CCSD(T)), on ωB97X-D3(BJ) structures, with a shared spin–orbit shift and, unless the value is vertical, zero-point energy. A member may never have been made. Each ion has the lowest form that any start reached. Other isomers weren't searched for, and may lie lower. The check that follows covers only the members that are marked as within it. On 16 measured thresholds of dissociative ionisation (of halomethanes, three hydrides and three carbonyls), ωB97M-V is off by a mean of 0.25 eV (2.1%), which passes the limit of 3% that was set beforehand, as do its trends."], "members": [{"member": "e⁻ + SnMe3 → SnMe2⁺ + CH3 + 2 e⁻", "ωB97M-V": 9.32, "PBE0-D3(BJ)": 9.26, "r²SCAN-D4": 9.16, "B2GP-PLYP-D3(BJ)": 9.24, "CCSD(T)": 9.4}, {"member": "e⁻ + SnMe2(NH2) → SnMe(NH2)⁺ + CH3 + 2 e⁻", "ωB97M-V": 9.24, "PBE0-D3(BJ)": 9.17, "r²SCAN-D4": 9.06, "B2GP-PLYP-D3(BJ)": 9.13, "CCSD(T)": 9.27}, {"member": "e⁻ + SnMe(NH2)2 → Sn(NH2)2⁺ + CH3 + 2 e⁻", "ωB97M-V": 9.35, "PBE0-D3(BJ)": 9.26, "r²SCAN-D4": 9.13, "B2GP-PLYP-D3(BJ)": 9.2, "CCSD(T)": 9.35}], "agreement": {"margin": 0.05, "all methods": {"on_each_member's_sign": {"agree": 3, "disagree": 0}, "on_each_pair's_order": {"agree": 2, "disagree": 0, "too_close_to_tell": 1}}, "PBE0-D3(BJ) against ωB97M-V": {"on_each_member's_sign": {"agree": 3, "disagree": 0}, "on_each_pair's_order": {"agree": 2, "disagree": 0, "too_close_to_tell": 1}, "mean_difference": -0.0733, "mean_absolute_difference_as_percent_of_the_mean_size": 0.8, "mean_absolute_difference_in_changes_between_members_as_percent_of_their_mean_size": 27.3}, "r²SCAN-D4 against ωB97M-V": {"on_each_member's_sign": {"agree": 3, "disagree": 0}, "on_each_pair's_order": {"agree": 2, "disagree": 0, "too_close_to_tell": 1}, "mean_difference": -0.187, "mean_absolute_difference_as_percent_of_the_mean_size": 2.0, "mean_absolute_difference_in_changes_between_members_as_percent_of_their_mean_size": 54.5}, "B2GP-PLYP-D3(BJ) against ωB97M-V": {"on_each_member's_sign": {"agree": 3, "disagree": 0}, "on_each_pair's_order": {"agree": 2, "disagree": 0, "too_close_to_tell": 1}, "mean_difference": -0.113, "mean_absolute_difference_as_percent_of_the_mean_size": 1.2, "mean_absolute_difference_in_changes_between_members_as_percent_of_their_mean_size": 63.6}, "CCSD(T) against ωB97M-V": {"on_each_member's_sign": {"agree": 3, "disagree": 0}, "on_each_pair's_order": {"agree": 2, "disagree": 0, "too_close_to_tell": 1}, "mean_difference": 0.0367, "mean_absolute_difference_as_percent_of_the_mean_size": 0.4, "mean_absolute_difference_in_changes_between_members_as_percent_of_their_mean_size": 72.7}}}, {"quantity": "the threshold at 0 K of dissociative attachment, with the electron on what remains, in eV", "methods_and_checks": ["A threshold is the least energy that an electron has to bring for the parts at rest, with no barrier or resonance calculated, and a negative one means that the step gives out energy. Single points in PySCF, in a triple-zeta basis with diffuse functions (quadruple zeta for CCSD(T)), on ωB97X-D3(BJ) structures, with a shared spin–orbit shift and, unless the value is vertical, zero-point energy. A member may never have been made. Each ion has the lowest form that any start reached. Other isomers weren't searched for, and may lie lower. Thresholds of attachment aren't checked against measurements."], "members": [{"member": "e⁻ + SnMe3 → SnMe2⁻ + CH3", "ωB97M-V": 0.95, "PBE0-D3(BJ)": 0.91, "r²SCAN-D4": 0.72, "B2GP-PLYP-D3(BJ)": 0.87, "CCSD(T)": 0.87}, {"member": "e⁻ + SnMe2(NH2) → SnMe(NH2)⁻ + CH3", "ωB97M-V": 0.92, "PBE0-D3(BJ)": 0.88, "r²SCAN-D4": 0.72, "B2GP-PLYP-D3(BJ)": 0.84, "CCSD(T)": 0.83}, {"member": "e⁻ + SnMe(NH2)2 → Sn(NH2)2⁻ + CH3", "ωB97M-V": 0.79, "PBE0-D3(BJ)": 0.77, "r²SCAN-D4": 0.63, "B2GP-PLYP-D3(BJ)": 0.71, "CCSD(T)": 0.7}], "agreement": {"margin": 0.05, "all methods": {"on_each_member's_sign": {"agree": 3, "disagree": 0}, "on_each_pair's_order": {"agree": 2, "disagree": 0, "too_close_to_tell": 1}}, "PBE0-D3(BJ) against ωB97M-V": {"on_each_member's_sign": {"agree": 3, "disagree": 0}, "on_each_pair's_order": {"agree": 2, "disagree": 0, "too_close_to_tell": 1}, "mean_difference": -0.0333, "mean_absolute_difference_as_percent_of_the_mean_size": 3.8, "mean_absolute_difference_in_changes_between_members_as_percent_of_their_mean_size": 12.5}, "r²SCAN-D4 against ωB97M-V": {"on_each_member's_sign": {"agree": 3, "disagree": 0}, "on_each_pair's_order": {"agree": 2, "disagree": 0, "too_close_to_tell": 1}, "mean_difference": -0.197, "mean_absolute_difference_as_percent_of_the_mean_size": 22.2, "mean_absolute_difference_in_changes_between_members_as_percent_of_their_mean_size": 43.7}, "B2GP-PLYP-D3(BJ) against ωB97M-V": {"on_each_member's_sign": {"agree": 3, "disagree": 0}, "on_each_pair's_order": {"agree": 2, "disagree": 0, "too_close_to_tell": 1}, "mean_difference": -0.08, "mean_absolute_difference_as_percent_of_the_mean_size": 9.0, "mean_absolute_difference_in_changes_between_members_as_percent_of_their_mean_size": 0.0}, "CCSD(T) against ωB97M-V": {"on_each_member's_sign": {"agree": 3, "disagree": 0}, "on_each_pair's_order": {"agree": 2, "disagree": 0, "too_close_to_tell": 1}, "mean_difference": -0.0867, "mean_absolute_difference_as_percent_of_the_mean_size": 9.8, "mean_absolute_difference_in_changes_between_members_as_percent_of_their_mean_size": 6.3}}}]}